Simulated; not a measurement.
{"film": "TiN", "face": "TiN(100)", "precursor": "Ti(N(CH3)2)3Cp", "co_reactants": ["(CH3)3CNH2"], "abbreviations": {"CpH": "cyclopentadiene, C5H6", "Cp": "cyclopentadienyl, C5H5"}, "about": "A calculated cycle of thermal atomic layer deposition (ALD), in growth on one face of the film itself, so it says nothing of nucleation on another material. Its values are calculated, and use a measurement only where they say so. The precursor and the process may never have been tried, and volatility wasn't calculated. * marks an adsorbed species, (g) a gas and (s) a solid. Formulas show which atoms are joined, and no multiple bonds.", "caveat": "In rev-vdW-DF2's tests of this slab with Cl, CO and an adatom, a finer k-mesh than the energies' moved an energy of adsorption by up to 0.03 eV (1.4%), a wider cell (where the site was the same) by 0.010 eV (0.5%), and more held layers by 0.12 eV (6.2%), where the percentages are of those energies' mean size. Its low work function can bring the program's warning of density in the vacuum, but 7.5 Å more vacuum moved the energies of NH₃, NH₂ and Br by under 0.001 eV (0.1% of their binding). Vibrations are taken on a rigid slab, so by the reduced mass the stretch of a bond to one of its N, other than H's, can be a quarter or more too low.", "series": ["Thermal ALD on TiN(100) with (CH3)3CNH2, in which the metal's precursor changes", "Thermal ALD on TiN(100) from Ti(N(CH3)2)3Cp, in which the co-reactant changes", "Thermal ALD from Ti(N(CH3)2)3Cp and (CH3)3CNH2, in which the film or its face changes"], "conditions": "Ti(N(CH3)2)3Cp at 10 Pa for 2 s, then (CH3)3CNH2 at 100 Pa for 10 s, each followed by 5 s in vacuum.", "method": {"slab": "The slab was cut from the crystal at rev-vdW-DF2's lattice (a = 4.230 Å), and is 6.4 Å thick, with its lowest 50% of atoms held and N and Ti outermost. In rev-vdW-DF2 it had the lowest surface energy of 6 endings with the film's own formula, of 6 low-index faces that aren't polar, each in its smallest cell.", "dft": "Plane-wave PAW DFT in our DFT code. Each adsorbed fragment and each step was calculated alone on a slab about 11 to 14 Å wide. Learned potentials proposed poses and paths, and rev-vdW-DF2 gave the structures and the adsorbates' harmonic vibrations. r²SCAN+rVV10, optB88-vdW and RPBE are single points on those. optB88-vdW is close kin to rev-vdW-DF2, so their agreement shows little. RPBE has no dispersion, and can leave a molecule unbound on those structures, which acts as a false barrier to its landing, so its kinetics means little for bulky precursors.", "network": "The steps were listed by rule: the loss of each ligand, the scissions of small fragments, chosen transfers of H and of ligands, and the ways to volatile products. A step outside that list may be faster. A metal complex or silane that any of our cycles doses is taken only in the pose in which it lands, even where a step makes it on the face. Some have a form that is lower by 0.2 to about 2 eV, so such a step can be far too slow. A larger ligand breaks down only by the one or two routes that a rough search with the learned potential PET-MAD found easiest, and takes H in one order. That choice matters: for one Ru precursor, adding other cycles' carbon fragments cut the growth 7 to 600 times, and the precursor's own deposition thousands of times. On a nitride the metal can also take one NH3, or a fragment of it, which may have fewer H as ligands leave. It keeps that while its other ligands leave in one assumed order. The metal and its N then join a nitride as at a kink, bare or with one adsorbed O, or in the further run with one halogen, and nitrides can grow in every run. No N bridges two adsorbed metal atoms, and the slab's own N can be bonded to, but leaves only by way of the solid. An amine or a hydrazine gives the metal N only by breaking on the face. For crowding, species with only N, H and the metal count as a co-reactant's, whichever reactant brought their N.", "rates": "Harmonic transition-state theory, on the adsorbates' own modes less a saddle's lowest, with those under 50 cm⁻¹ raised to that, and ideal gases with their full entropy. There's no tunnelling, and equivalent paths count once. Diffusion and a molecule's landing in its adsorbed state are assumed to have no barrier. An atom joins or leaves a solid, with no barrier, as a bare adatom. On a flat face a lone one usually lies well above the solid, so the last ligand may leave more easily at a real step or island. A metal atom can also do so with one of the face's O, as at a kink, and in a further run with one halogen. Either can give etching, which may or may not be real. Where DFT's layers of a compound film's own elements, or of Al or Zn, gather into islands, atoms also pass straight between those and the solids, which can speed etching as well as growth, though a step's values are a lone adatom's. Other atoms first have to leave theirs.", "simulation": "Our own mean-field rate equations, with 15 sites a nm² and nothing fitted to measurements, ran from the clean face for up to 100 cycles. Residues can go on building up for thousands, so even a growth that isn't marked as still changing may later fall, or stop. By-products never return, one with a metal, Si or B but no C or H leaves no faster than its vapour pressure in that functional allows (where it isn't also a reactant, and the calculated solids and 100 Pa of O2 can make it up; RPBE's is often many powers of ten above the others', and can give false etching), and the face keeps its structure. In a cycle, residues stay on top and block the face, and a solid that their chemical potentials favour is only noted. The precursor was also run by itself, on the steps that all its cycles on this face share, and once more with its metal's carbides, nitrides, oxides and phosphides free to grow and one atomic layer of the film within reach. Any carbon of its own can also become graphite, with no barrier, in a third such run, and in no other. In those three its own O, and its N except on a nitride, are crowded as its other fragments are. No other solid has a surface of its own, so the model can miss the growth of an oxide that ends a real window. The cycles ended sooner only where they repeated exactly, or were very slow to integrate. Any others are marked as still changing if their deposit varied by over 5% plus 0.005 atoms a nm² in the last 30, unless they swing. A swing's mean can depend on the time steps. The metal and each calculated compound of the film's two elements can grow, with no barrier to nucleation or to mixing, though a bare metal atom reaches a compound only through its pure solid, and one atomic layer of the earlier film can react in each cycle, or in the whole of a reactant's run by itself. Many windows rest on that depth. Bare foreign adatoms that are under 1e-20 a site name no solid, unless the face also holds islands of them, or bare carbon chains.", "crowding": "A fragment's binding weakens as in DFT's layers of it, or of one with the same two or more atoms other than H, and steeply beyond the densest, which a small cell can make too sharp for a large ligand. Any other, and NH3, is raised by the layer's spreading pressure times its van der Waals footprint, and if it's volatile by at most its binding. Any attraction in DFT's layers is left out, unless single atoms gather into islands. A gas with a calculated vapour pressure counts as volatile above 1e-4 Pa, a sharp switch that can itself start or stop the growth. Only this cycle's own layers lend their curves, so another cycle on this face may crowd the same fragment differently. A molecule that may lie on top of the layer takes almost no room, so one that evaporates slowly can pile up past a layer. A metal complex's saddle is raised as its reactants are, and any other by the mean of its two sides. There are no hydrogen bonds between unlike species, so NH3 and H2O are hindered too much. In 5678 of our rev-vdW-DF2 calculations of a fragment or a saddle in a layer of another, made after this rule was chosen, the mean rise was 0.52 eV, and 0.80 eV by this rule, whose mean error was 0.50 eV (77% of the rises' mean size). 40% of those layers were of O, CO, Cl or F, and 75% on pure metals. A full layer can jam, since a step's products need their whole size in it, which can give a false lack of growth. Growth can be very sensitive to those sizes: making one residue 7% smaller cut one cycle's a hundredfold, and giving fragments that differ only in H their own sizes, in place of one, moved some onsets by over 200 K, in several functionals alike. The model also assumes that H crowds only H, that bare metal atoms crowd only each other, that a co-reactant's own O, N, halogen, Si, B, Al or Zn species crowd only each other (but for O beside a halide or oxide precursor), and that all the rest crowd each other. In DFT's layers those groups do crowd each other. The assumption stands in for a real layer's defects and for reactions on top of it, so the groups' amounts can add up to more than a real face holds. One further run has a single group. Where a layer was calculated in two cells, and its lone fragment binds more strongly in the wider one than in the narrower, that gain is left out, as is any smaller repulsion."}, "checks_against_measurements": ["This model missed our pass mark against published processes (70% of each outcome right, and temperatures within 50 K, better than guessing their median and 75% in order). So did an earlier version, whose cases guided its changes. It ran at its own doses, on flat faces, and is fitted to no case, but wasn't built blind to any. Growth counted, self-limited or not, at any temperature that the paper tried, unless one foreign solid stayed favoured. The figures are rev-vdW-DF2's. Its new cases are too few for a pass. Of 6 processes that grew the metal, it grew it in 3, but all of those are just old cases with one more dose. In 6 that grew an oxide or a nitride, it grew no metal, but nothing else either. For 7 precursors, its temperatures of decomposition were a mean 219 K from the published ones (42% of the absolute temperature; +162 K with its sign), or 120 K (23%; +40 K) if their carbon can become graphite, against 85 K for guessing their median. Many of the published ones are only upper bounds, and one is disputed. On the old cases, which are no test of the changes, it grew the metal in 19 of the 24 that did (RPBE in 4, and rev-vdW-DF2 in 2 if every adsorbate crowds every other), and wrongly in 3 of the 11 that didn't. It was off by 78 K (16%; +58 K) in 18 lowest reported temperatures of growth, against 47 K for guessing, and by 267 K (50%; +255 K) in 8 of decomposition, or 126 K (24%; +37 K) with graphite, against 86 K. Temperatures outside 50 to 650 °C count as those ends, and without graphite 9 of the 15 precursors didn't decompose below 650 °C. Most of the processes that grew the metal burn the ligands of Ru, Rh or Ir, and none confirms the model's growth from a chloride, or of a silicide or an aluminide.", "The model also missed our pass mark on published processes for Co, Cu, Ni, Pt, W and four nitrides, with no silicide or aluminide among them. They were listed beforehand, but the model was then changed after runs on closely related cycles, and a few weren't calculated. In rev-vdW-DF2 it grew the metal in 13 of 15 that did (7 if every adsorbate crowds every other, and 4 in RPBE), though two of those were only a Cu precursor's own decomposition. The count stayed at 13 until more of nitrogen's steps were added, which made it 14, but that came after these results had been seen, so the gain is no test. It grew the metal in just 2 of 12 more that had been set aside as poorer tests. It grew a conducting nitride in 2 of 10 that did, and only from 450 °C. Of 28 that gave an oxide, another nitride or nothing, it wrongly grew the conductor in 11 (4 with that crowding), and nothing in 14. With O₂ or O₃ as the only co-reactant, all 12 processes of Co, Cu, Ni and W really gave oxides, but it gave the metal in 7. It was off by a mean 122 K (23% of the absolute temperature; +89 K with its sign) in 11 lowest reported temperatures of growth, most of all on the nitrides, against 79 K for guessing their median. In 11 temperatures of decomposition, many only bounds and none on Cu or Ni, it was off by 264 K (51%; +264 K), or 135 K (26%; +84 K) with graphite, against 66 K. Those figures count as 650 °C the 2 that didn't grow below that, and the 7 that didn't decompose (1 with graphite).", "Against the tabulated enthalpies of 26 whole reactions of 12 precursors (halides, carbonyls and RuO₄), for each molecule of precursor, the mean absolute error was 1.57 eV (47% of the mean size) in rev-vdW-DF2, 1.59 (47%) in r²SCAN+rVV10, 1.94 (57%) in optB88-vdW and 1.76 (52%) in RPBE. Every one was too far uphill in every method, so the methods' spread doesn't show this error. VASP repeated three of them in all but RPBE, and was a further 0.05 to 0.36 eV uphill (2% to 13% of the error). In rev-vdW-DF2, 93 differences between them of over 0.3 eV (5.1 on average) were 15% off, and 95% had the right sign. So rev-vdW-DF2 missed our pass mark (0.5 eV and 15%). For 3 that burn two precursors' ligands, the mean absolute error was 5.53 eV (8.9% of the mean size) in rev-vdW-DF2, 4.46 (7.1%) in r²SCAN+rVV10, 5.67 (9.1%) in optB88-vdW and 4.88 (7.8%) in RPBE. So rev-vdW-DF2 missed our pass mark (the same).", "Against 15 barriers of small molecules on Ru, Rh, Ir and NiAl, derived from measurements (three are those of functionals that match molecular beams, one of them RPBE), the mean absolute error was 0.41 eV (46% of the mean size) in rev-vdW-DF2, 0.50 (55%) in r²SCAN+rVV10, 0.35 (39%) in optB88-vdW and 0.16 (18%) in RPBE. On average rev-vdW-DF2 put the 7 from the gas 0.56 eV (77%) too low, the 5 splittings on the surface 0.29 eV (31%) too low and the 3 recombinations 0.28 eV (22%) too high. In rev-vdW-DF2, 29 differences between them of over 0.2 eV (0.87 on average) were 58% off, and 86% had the right sign. So rev-vdW-DF2 missed our pass mark (0.2 eV and 25%, with differences under 50% off and 85% right in sign). RPBE met it. Trends between faces are barely tested. No measured case had a halogen, a precursor or a large ligand, or was on Mo or a silicide.", "Against 9 binding energies of H, O and small molecules on Ru, Rh and Ir, derived from measurements, the mean absolute error was 0.33 eV (29% of the mean size) in rev-vdW-DF2, 0.49 (43%) in r²SCAN+rVV10, 0.33 (29%) in optB88-vdW and 0.29 (25%) in RPBE. In rev-vdW-DF2, all of them were too strong. RPBE's error is mostly that of NH₃ and two alkanes, which it binds too weakly or not at all. In rev-vdW-DF2, 7 differences between them of over 0.2 eV (0.61 on average) were 25% off, and 100% had the right sign. So rev-vdW-DF2 missed our pass mark (0.2 eV and 25%, with differences under 50% off and 85% right in sign). Trends between faces are barely tested. No measured case had a halogen, a precursor or a large ligand, or was on Mo or a compound."], "this_network": {"fragments": 129, "steps": {"with a saddle": 216, "with no saddle on their lowest proposed path": 3, "with an estimated top": 12, "left out for want of a value": 2}, "layers": 15, "left_out": ["Ti(N(CH3)2)3(NH3)(Cp)* → Ti(HN(CH3)2)(N(CH3)2)2(NH2)(Cp)*", "Ti(N(CH3)2)3(NH3)(Cp)* → Ti(N(CH3)2)3(NH2)(Cp)* + H*"]}, "how_steps_are_given": "Each functional's list is the reaction energy and the barrier (electronic, in eV), and log10 of the rate constant per second at 200, 300 and 400 °C. All are for the bare face, and count from reactants that lie apart, so crowding changes them. A rate is the constant times each reactant's coverage, and a landing's is for one site at its dose's pressure. The bonds and the prefactor are rev-vdW-DF2's, and the prefactor goes with the electronic barrier at 300 °C. The lists of fastest steps rank only scissions, chosen transfers and desorption, and not additions or most other reverse steps, which may be faster.", "cycle": {"simulation": "rev-vdW-DF2's at 375 °C", "outcome": "self-limited growth", "its last cycle's balance for each Ti atom, to two figures, without traces but with side reactions, which an endless supply of gas can make huge": "Ti(N(CH3)2)3Cp(g) + 59 (CH3)3CNH2(g) → 0.055 Ti2N(s) + 0.89 TiN(s) + CpH(g) + 3.2 CH3C(CH2)CH3(g) + 56 CH3C(CH3)NH(g) + 3 CH3NCH2(g) + 6.6 H2(g) + 8.4 CH3(g) + 48 CH4(g) + 2.3 NH3(g)", "route": "One closed route along that cycle's net flows, for one unit of TiN. Others run beside it, so its net reaction needn't be the balance.", "net": {"reaction": "Ti(N(CH3)2)3Cp(g) + (CH3)3CNH2(g) → TiN(s) + CpH(g) + CH3C(CH2)CH3(g) + 3 CH3NCH2(g) + 5/2 H2(g)", "electronic energy, and free energy at 200, 300 and 400 °C with each gas at 1 bar, in eV": {"rev-vdW-DF2": [3.67, -1.03, -1.83, -2.63], "r²SCAN+rVV10": [4.27, -0.44, -1.24, -2.04], "optB88-vdW": [3.65, -1.05, -1.85, -2.65], "RPBE": [2.75, -1.96, -2.75, -3.55]}, "agreement": "The functionals agree on the sign at 300 °C, where they differ by up to 1.51 eV, or 79% of its mean size."}, "doses": [{"dose": "Ti(N(CH3)2)3Cp", "sum": "Ti(N(CH3)2)3Cp(g) → Ti(N(CH3)2)(Cp)* + 2 CH3NCH2(g) + H2(g)", "steps": [{"step": "Ti(N(CH3)2)3Cp(g) → Ti(N(CH3)2)3(Cp)*", "rev-vdW-DF2": [-1.11, 0.0, 3.7, 3.6, 2.3], "r²SCAN+rVV10": [-1.83, 0.0, 3.7, 3.7, 3.6], "optB88-vdW": [-1.47, 0.0, 3.7, 3.7, 3.6], "RPBE": [1.8, 1.8, -25.6, -22.0, -19.5]}, {"step": "Ti(N(CH3)2)3(Cp)* → Ti(N(CH3)2)3* + (Cp)*", "rev-vdW-DF2": [-1.22, 7.3, 8.4, 9.2], "r²SCAN+rVV10": [-0.95, 0.87, 4.7, 6.3, 7.4], "optB88-vdW": [-1.16, 0.65, 7.0, 8.2, 9.0], "RPBE": [-1.41, 0.46, 9.1, 9.9, 10.5], "bonds_at_the_saddle": "Ti–C 2.30 Å", "log10_prefactor": 13.9}, {"step": "Ti(N(CH3)2)3* → Ti(N(CH3)2)2* + N(CH3)2*", "rev-vdW-DF2": [0.78, 1.6, -3.1, -0.2, 1.8], "r²SCAN+rVV10": [0.65, 1.61, -3.3, -0.3, 1.7], "optB88-vdW": [0.73, 1.57, -2.8, 0.0, 2.0], "RPBE": [0.68, 1.46, -1.7, 1.0, 2.9], "bonds_at_the_saddle": "Ti–N 3.43 Å", "log10_prefactor": 13.8}, {"step": "Ti(N(CH3)2)2* + (Cp)* → Ti(N(CH3)2)2(Cp)*", "note": "Its top is the highest of several saddles.", "rev-vdW-DF2": [-0.92, 9.1, 9.6, 10.0], "r²SCAN+rVV10": [-0.88, 0.31, 8.6, 9.2, 9.6], "optB88-vdW": [-0.86, 0.24, 9.3, 9.7, 10.1], "RPBE": [-0.72, 0.42, 7.4, 8.2, 8.7], "bonds_at_the_saddle": "Ti–C 3.11 Å", "log10_prefactor": 11.9}, {"step": "Ti(N(CH3)2)2(Cp)* → Ti(N(CH3)2)(Cp)* + N(CH3)2*", "rev-vdW-DF2": [0.55, 1.32, 0.2, 2.6, 4.3], "r²SCAN+rVV10": [0.49, 1.26, 0.8, 3.1, 4.7], "optB88-vdW": [0.53, 1.28, 0.6, 2.9, 4.6], "RPBE": [0.03, 0.98, 3.8, 5.5, 6.8], "bonds_at_the_saddle": "Ti–N 3.61 Å", "log10_prefactor": 14.2}, {"step": "N(CH3)2* → CH3NCH2* + H*", "times": "2", "rev-vdW-DF2": [1.05, 1.05, 2.9, 4.5, 5.7], "r²SCAN+rVV10": [1.1, 1.1, 2.2, 3.9, 5.2], "optB88-vdW": [1.01, 1.01, 3.1, 4.7, 5.8], "RPBE": [1.11, 1.14, 1.1, 3.1, 4.4], "bonds_at_the_saddle": "C–H 2.22 Å", "log10_prefactor": 13.7}, {"step": "CH3NCH2* → CH3NCH2(g)", "times": "2", "rev-vdW-DF2": [1.04, 1.04, 6.4, 8.1, 9.3], "r²SCAN+rVV10": [1.16, 1.16, 5.1, 7.0, 8.4], "optB88-vdW": [1.13, 1.13, 5.5, 7.3, 8.7], "RPBE": [0.27, 0.27, 13.0, 13.1, 13.1], "log10_prefactor": 17.3}, {"step": "2 H* → H2*", "rev-vdW-DF2": [-0.61, 0.27, 9.3, 9.9, 10.3], "r²SCAN+rVV10": [-0.36, 0.49, 7.0, 8.0, 8.7], "optB88-vdW": [-0.51, 0.43, 7.6, 8.5, 9.1], "RPBE": [-0.54, 0.39, 8.1, 8.9, 9.4], "bonds_at_the_saddle": "H–H 1.19 Å", "log10_prefactor": 12.3}, {"step": "H2* → H2(g)", "rev-vdW-DF2": [0.12, 0.12, 13.0, 13.1, 13.1], "r²SCAN+rVV10": [0.17, 0.17, 12.6, 12.7, 12.8], "optB88-vdW": [0.13, 0.13, 13.0, 13.1, 13.1], "RPBE": [-0.07, 0.0, 13.0, 13.1, 13.1], "log10_prefactor": 14.1}]}, {"dose": "(CH3)3CNH2", "sum": "Ti(N(CH3)2)(Cp)* + (CH3)3CNH2(g) → TiN(s) + CpH(g) + CH3C(CH2)CH3(g) + CH3NCH2(g) + 3/2 H2(g)", "steps": [{"step": "(CH3)3CNH2(g) → (CH3)3CNH2*", "rev-vdW-DF2": [-1.07, 0.0, 5.0, 4.9, 4.9], "r²SCAN+rVV10": [-1.21, 0.0, 5.0, 4.9, 4.9], "optB88-vdW": [-1.19, 0.0, 5.0, 4.9, 4.9], "RPBE": [-0.1, 0.0, 1.0, 1.1, 1.2]}, {"step": "(CH3)3CNH2* → CH3C(CH2)(CH3)NH2* + H*", "rev-vdW-DF2": [0.9, 1.36, -1.2, 1.1, 2.7], "r²SCAN+rVV10": [0.66, 1.35, -1.1, 1.2, 2.8], "optB88-vdW": [0.79, 1.42, -1.9, 0.5, 2.2], "RPBE": [1.0, 1.6, -3.7, -1.0, 0.9], "bonds_at_the_saddle": "C–H 1.58 Å", "log10_prefactor": 13.0}, {"step": "CH3C(CH2)(CH3)NH2* → CH3C(CH2)CH3* + NH2*", "rev-vdW-DF2": [0.14, 0.86, 5.6, 7.1, 8.2], "r²SCAN+rVV10": [0.15, 0.94, 4.8, 6.5, 7.7], "optB88-vdW": [0.06, 0.81, 6.1, 7.6, 8.6], "RPBE": [0.04, 0.77, 6.6, 8.0, 8.9], "bonds_at_the_saddle": "C–N 2.24 Å", "log10_prefactor": 14.7}, {"step": "Ti(N(CH3)2)(Cp)* + NH2* → Ti(N(CH3)2)(NH2)(Cp)*", "rev-vdW-DF2": [-1.15, 0.24, 8.8, 9.2, 9.6], "r²SCAN+rVV10": [-1.08, 0.2, 9.2, 9.6, 9.9], "optB88-vdW": [-1.1, 0.25, 8.6, 9.1, 9.4], "RPBE": [-0.88, 0.42, 6.8, 7.6, 8.2], "bonds_at_the_saddle": "Ti–N 3.08 Å", "log10_prefactor": 11.3}, {"step": "Ti(N(CH3)2)(NH2)(Cp)* → Ti(N(CH3)2)Cp(NH)* + H*", "rev-vdW-DF2": [0.34, 0.93, 4.2, 5.6, 6.7], "r²SCAN+rVV10": [0.18, 0.97, 3.8, 5.3, 6.4], "optB88-vdW": [0.24, 0.99, 3.5, 5.1, 6.3], "RPBE": [0.98, 3.6, 5.2, 6.3], "bonds_at_the_saddle": "N–H 1.38 Å", "log10_prefactor": 13.9}, {"step": "Ti(N(CH3)2)Cp(NH)* → TiCp(NH)* + N(CH3)2*", "rev-vdW-DF2": [1.31, 1.79, -5.1, -1.8, 0.5], "r²SCAN+rVV10": [1.2, 1.87, -5.9, -2.5, -0.1], "optB88-vdW": [1.28, 1.77, -4.9, -1.6, 0.7], "RPBE": [0.8, 1.67, -3.8, -0.8, 1.4], "bonds_at_the_saddle": "Ti–N 3.09 Å", "log10_prefactor": 13.9}, {"step": "TiCp(NH)* → TiCpN* + H*", "rev-vdW-DF2": [1.05, 1.05, 2.5, 4.2, 5.5], "r²SCAN+rVV10": [0.9, 1.14, 1.5, 3.4, 4.8], "optB88-vdW": [0.93, 1.07, 2.3, 4.1, 5.4], "RPBE": [0.98, 1.19, 1.0, 3.0, 4.4], "bonds_at_the_saddle": "N–H 1.43 Å", "log10_prefactor": 13.5}, {"step": "TiCpN* → TiN* + (Cp)*", "rev-vdW-DF2": [1.47, 1.58, -3.3, -0.4, 1.6], "r²SCAN+rVV10": [1.69, 1.73, -5.0, -1.8, 0.4], "optB88-vdW": [1.43, 1.55, -3.0, -0.2, 1.8], "RPBE": [1.84, 2.0, -7.8, -4.2, -1.6], "bonds_at_the_saddle": "Ti–C 3.13 Å", "log10_prefactor": 13.4}, {"step": "CH3C(CH2)CH3* → CH3C(CH2)CH3(g)", "rev-vdW-DF2": [0.64, 0.64, 10.1, 11.1, 11.8], "r²SCAN+rVV10": [0.79, 0.79, 8.6, 9.9, 10.7], "optB88-vdW": [0.76, 0.76, 8.9, 10.1, 11.0], "RPBE": [-0.29, 0.0, 13.0, 13.1, 13.1], "log10_prefactor": 16.8}, {"step": "N(CH3)2* → CH3NCH2* + H*", "values": "as above"}, {"step": "(Cp)* + H* → CpH*", "rev-vdW-DF2": [0.28, 0.88, 3.3, 5.0, 6.1], "r²SCAN+rVV10": [0.53, 1.11, 0.8, 2.9, 4.4], "optB88-vdW": [0.34, 1.01, 1.9, 3.8, 5.1], "RPBE": [0.14, 0.83, 3.8, 5.4, 6.5], "bonds_at_the_saddle": "C–H 1.39 Å", "log10_prefactor": 12.7}, {"step": "CpH* → CpH(g)", "rev-vdW-DF2": [0.69, 0.69, 9.7, 10.8, 11.5], "r²SCAN+rVV10": [0.83, 0.83, 8.1, 9.5, 10.4], "optB88-vdW": [0.8, 0.8, 8.5, 9.8, 10.7], "RPBE": [-0.31, 0.0, 13.0, 13.1, 13.1], "log10_prefactor": 16.8}, {"step": "CH3NCH2* → CH3NCH2(g)", "values": "as above"}, {"step": "TiN* → TiN(s), as at a kink, with no saddle by assumption", "reaction_energy_eV": {"rev-vdW-DF2": -4.02, "r²SCAN+rVV10": -4.18, "optB88-vdW": -3.94, "RPBE": -3.71}}, {"step": "2 H* → H2*", "times": "3/2", "values": "as above"}, {"step": "H2* → H2(g)", "times": "3/2", "values": "as above"}]}]}, "competing_reactions": {"fastest_steps_of_each_reactant_and_ligand": {"Ti(N(CH3)2)3(Cp)*": [{"step": "Ti(N(CH3)2)3(Cp)* → Ti(N(CH3)2)3Cp(g)", "rev-vdW-DF2": [1.11, 1.11, 11.3, 13.1, 13.1], "r²SCAN+rVV10": [1.83, 1.83, 3.7, 6.9, 9.1], "optB88-vdW": [1.47, 1.47, 7.5, 10.1, 11.8], "RPBE": [-1.8, 0.0, 13.0, 13.1, 13.1], "log10_prefactor": 22.9}, {"step": "Ti(N(CH3)2)3(Cp)* → Ti(N(CH3)2)3* + (Cp)*", "values": "as above"}, {"step": "Ti(N(CH3)2)3(Cp)* → Ti(cyclo[CCHCHCHCH])(N(CH3)2)3* + H*", "rev-vdW-DF2": [-0.49, 0.99, 5.3, 6.8, 7.9], "r²SCAN+rVV10": [-0.41, 1.3, 2.0, 4.1, 5.7], "optB88-vdW": [-0.54, 1.11, 4.0, 5.8, 7.1], "RPBE": [-0.51, 0.94, 5.8, 7.3, 8.3], "bonds_at_the_saddle": "C–H 1.41 Å", "log10_prefactor": 15.5}], "(CH3)3CNH2*": [{"step": "(CH3)3CNH2* → (CH3)3CNH2(g)", "rev-vdW-DF2": [1.07, 1.07, 6.6, 8.4, 9.6], "r²SCAN+rVV10": [1.21, 1.21, 5.1, 7.2, 8.6], "optB88-vdW": [1.19, 1.19, 5.3, 7.3, 8.7], "RPBE": [0.1, 0.1, 13.0, 13.1, 13.1], "log10_prefactor": 17.8}, {"step": "(CH3)3CNH2* → (CH3)3CNH* + H*", "rev-vdW-DF2": [0.73, 1.05, 2.9, 4.6, 5.8], "r²SCAN+rVV10": [0.51, 1.03, 3.1, 4.8, 5.9], "optB88-vdW": [0.6, 1.09, 2.6, 4.3, 5.5], "RPBE": [0.65, 1.14, 2.0, 3.8, 5.1], "bonds_at_the_saddle": "N–H 1.52 Å", "log10_prefactor": 13.9}, {"step": "(CH3)3CNH2* → CH3C(CH2)(CH3)NH2* + H*", "values": "as above"}], "N(CH3)2*": [{"step": "N(CH3)2* → CH3NCH2* + H*", "values": "as above"}], "(Cp)*": [{"step": "(Cp)* → cyclo[CCHCHCHCH]* + H*", "rev-vdW-DF2": [1.65, 2.11, -9.1, -5.4, -2.8], "r²SCAN+rVV10": [1.47, 2.15, -9.5, -5.7, -3.1], "optB88-vdW": [1.56, 2.19, -9.9, -6.1, -3.4], "RPBE": [1.68, 2.21, -10.1, -6.2, -3.5], "bonds_at_the_saddle": "C–H 1.62 Å", "log10_prefactor": 13.2}, {"step": "(Cp)* → CHCHCHCHCH*", "rev-vdW-DF2": [2.23, 2.43, -12.8, -8.4, -5.3], "r²SCAN+rVV10": [2.11, 2.42, -12.7, -8.3, -5.3], "optB88-vdW": [2.08, 2.4, -12.5, -8.2, -5.1], "RPBE": [2.05, 2.6, -14.6, -9.9, -6.6], "bonds_at_the_saddle": "C–C 2.18 Å", "log10_prefactor": 13.0}]}, "the_precursor_alone": {"about": "One dose and purge of the precursor on the clean face at 400 °C, in rev-vdW-DF2's simulation.", "gases_given_off_less_taken_up_per_nm2": {"CH3NCH2(g)": 0.71, "H2(g)": 0.35, "Ti(N(CH3)2)3Cp(g)": -0.3, "CpH(g)": 0.027}, "left_on_each_nm2": {"Ti(N(CH3)2)(Cp)*": 0.2, "Ti*": 0.062}, "one_of_its_routes": "Ti(N(CH3)2)3Cp(g) → Ti(N(CH3)2)(Cp)* + 2 CH3NCH2(g) + H2(g)", "steps": [{"step": "Ti(N(CH3)2)3Cp(g) → Ti(N(CH3)2)3(Cp)*", "values": "as above"}, {"step": "Ti(N(CH3)2)3(Cp)* → Ti(N(CH3)2)3* + (Cp)*", "values": "as above"}, {"step": "Ti(N(CH3)2)3* → Ti(N(CH3)2)2* + N(CH3)2*", "values": "as above"}, {"step": "Ti(N(CH3)2)2* + (Cp)* → Ti(N(CH3)2)2(Cp)*", "values": "as above"}, {"step": "Ti(N(CH3)2)2(Cp)* → Ti(N(CH3)2)(Cp)* + N(CH3)2*", "values": "as above"}, {"step": "N(CH3)2* → CH3NCH2* + H*", "times": "2", "values": "as above"}, {"step": "CH3NCH2* → CH3NCH2(g)", "times": "2", "values": "as above"}, {"step": "2 H* → H2*", "values": "as above"}, {"step": "H2* → H2(g)", "values": "as above"}]}, "by_thermodynamics": {"about": "Each reactant's most favourable overall reaction by itself or with the film, whatever its rate, among the calculated solids and this network's gases, by rev-vdW-DF2's free energy at 300 °C.", "Ti(N(CH3)2)3Cp": {"reaction": "Ti(N(CH3)2)3Cp(g) → TiN(s) + 21/4 C(s) + N2(g) + 23/4 CH4(g)", "electronic energy, and free energy at 200, 300 and 400 °C with each gas at 1 bar, in eV": {"rev-vdW-DF2": [-5.48, -9.45, -10.17, -10.88], "r²SCAN+rVV10": [-5.66, -9.63, -10.35, -11.06], "optB88-vdW": [-5.53, -9.5, -10.23, -10.93], "RPBE": [-5.72, -9.69, -10.42, -11.12]}, "agreement": "The functionals agree on the sign at 300 °C, where they differ by up to 0.25 eV, or 2% of its mean size."}, "(CH3)3CNH2": {"reaction": "(CH3)3CNH2(g) → 5/4 C(s) + 1/2 N2(g) + 11/4 CH4(g)", "electronic energy, and free energy at 200, 300 and 400 °C with each gas at 1 bar, in eV": {"rev-vdW-DF2": [-0.53, -2.19, -2.48, -2.77], "r²SCAN+rVV10": [-0.49, -2.15, -2.44, -2.73], "optB88-vdW": [-2.29, -2.58, -2.87], "RPBE": [-0.92, -2.58, -2.88, -3.17]}}}, "decomposition_in_the_gas": {"method": "Single points in Gaussian bases in our DFT code, on PBE0-D3(BJ) structures, for the single steps that a search with the learned potential OrbMol-v2 found likeliest. Saddles have transition-state theory's rates, and bonds that break without one a ceiling, from rejoining at every collision. The rates are for 10 Pa of the vapour in 100 Pa of N2, and are forward ones alone, so less is lost where the products rejoin. Surfaces, chains and routes of several steps aren't counted, and can be far faster. Against 5 measured rates of silanes' and aluminium alkyls' eliminations at high pressure, the rates were off by a mean factor of 18.1 in ωB97M-V, 19.8 in PBE0-D3(BJ) and 86.0 in r²SCAN-D4. As free-energy barriers, in ωB97M-V, 8 differences between them of over 0.2 eV (0.68 on average) were 29% off, and 100% had the right sign. So ωB97M-V missed our pass mark (tenfold, with differences under 50% off and 85% right in sign). No transition metal's rate was checked, nor the slowing at low pressure. These rates aren't in the simulation.", "Ti(N(CH3)2)3Cp": {"fastest_at_400_°C": "Ti(N(CH3)2)3Cp → Ti(CH3NCH2)(N(CH3)2)Cp + HN(CH3)2", "log10 of the calculated channels' forward rate per second at 200, 300 and 400 °C": {"ωB97M-V": [-1.6, 0.9, 2.6], "PBE0-D3(BJ)": [-0.1, 2.1, 3.7], "r²SCAN-D4": [-0.2, 2.0, 3.6], "ωB97M(2)": [-1.1, 1.2, 2.9], "CCSD(T)": [-1.4, 1.0, 2.8]}}, "(CH3)3CNH2": {"fastest_at_400_°C": "(CH3)3CNH2 → CH3C(CH3)NH2 + CH3", "log10 of a ceiling on the calculated channels' forward rate per second at 200, 300 and 400 °C": {"ωB97M-V": [-17.9, -11.6, -7.0], "PBE0-D3(BJ)": [-16.1, -9.9, -5.6], "r²SCAN-D4": [-13.8, -7.9, -3.9], "ωB97M(2)": [-18.6, -12.3, -7.6], "CCSD(T)": [-18.3, -11.8, -7.1]}}}}, "simulated_growth": {"about": "Simulated every 25 °C. Growth is the metal's atoms a nm² in the last cycle, and counts from 0.15. It's unlimited, as in chemical vapour deposition, if it's over 30 or if a dose of the precursor by itself still deposits over a quarter as much after 200 to 1,900 s of it, on the shared steps, which lack any traps or routes that this cycle's add. That deposit may then still be changing, by tenfold or more. What one reactant deposits otherwise is named at about that share, and etching is a net loss of the metal. Such rates assume an endless supply of gas. Self-limited growth needn't be saturated, since the cycle may clear the residues that stop a reactant by itself. A window is where growth is self-limited, the metal's share of the deposit is within 9 at.% of the film's, the precursor doesn't go on depositing with its residues, and no foreign solid is named. One is named only if it's favoured at the end of every dose (in unlimited growth, of the precursor's), among the elements and the incomplete set of compounds, nearly all binary, that were calculated. The face also has to hold over one atom a nm² of each of its foreign elements, even if only in whole ligands, so a solid may be favoured within a window too. Of several, the one that gains most for each of its atoms is named, though another may be more stable. Wherever growth passed those tests as self-limited, up to five cycles were also run with the precursor's dose 100 times as long, and likewise with that of any co-reactant with Al or Zn. The precursor's part of a deposit is its metal, and that co-reactant's is all the rest. Unless that part was then under 4.5 atoms a nm², or under 7.5 times the usual growth, whole runs followed with the dose 10 and 100 times as long, and one that swings gives its mean. A rise from one length to the next is steep if each usual dose's length adds over 0.15 atoms a nm², and over a quarter of the usual growth. Growth doesn't count as self-limited where that part passes 45 atoms a nm² (80 for the precursor on a metal, with a co-reactant of Si or B, or with one of Al or Zn where the precursor alone deposits under 0.15) with or after a steep rise, even if it then levels off. Where the hundredfold dose gave under 45, but over 13.5 and over 22.5 times the usual growth, a dose 1,000 times as long was run too, which counts only if its own rise is steep. All those runs start from the clean face, which a longer dose can poison sooner, so a rise can be missed. The amounts are given up to 400 °C, and not for the further runs. All four functionals put every checked deposition from a halide, a carbonyl or RuO4 too far uphill, by about half of its enthalpy's mean size, so a lack of growth, or etching, may be false even where they agree.", "doubt": "On a nitride the model has only some of the states through which a real cycle may run, and the metal has to lose its halogens and organic ligands before it joins the film. That can decide the outcome, so a lack of growth may be false. In rev-vdW-DF2 a deposit of another composition grows at 425 to 600 °C, which doesn't count as the film. At 425 °C the solids gain 0.28 N for each Ti. What the precursor deposits by itself may be the film, or a solid that would soon cover the face, though it grows at this face's rates. The precursor's carbon has no sink in the model's main runs, so any that stays shuts the face, and limits the growth by assumption. A lack of deposition by the precursor alone, or a window's upper end, is therefore no sign that it's stable. In the other limit, if its carbon can also become graphite with no barrier, which may be too easy, the precursor alone first goes on depositing at 425 °C in rev-vdW-DF2. Only bare C atoms and chains become graphite, so any other fragments can jam the face, and delay that by over 100 K.", "rev-vdW-DF2": {"outcomes": {"50 to 125 °C": "no growth of TiN", "150 to 325 °C": "no growth of TiN, with solid C favoured", "350 °C": "self-limited growth, with solid C favoured", "375 °C": "self-limited growth", "400 °C": "unlimited growth, with solid TiC favoured", "425 to 450 °C": "unlimited growth, off the film's composition, with solid TiC favoured", "475 to 600 °C": "unlimited growth, off the film's composition", "625 to 650 °C": "no growth of TiN"}, "°C": [100, 150, 200, 250, 300, 350, 400], "Ti in a cycle": [0, 0, 0, 0, 0.028, 0.28, 0.3], "N in a cycle": [0, 0, 0, 0, 0.028, 0.28, 0.22], "Ti from the precursor alone, with no sink for its carbon": [0, 0, 0, 0, 0, 0.0061, 0.11], "Ti from the precursor alone, if its residues can form solids, and its carbon graphite, with no barrier": [0, 0, 0, 0, 0, 0.0061, 0.11], "C left in broken ligands by its first dose": [0.01, 0.019, 0.03, 0.041, 0.11, 0.04, 0.13], "at_325_°C_where_the_cycles_give_no_growth": {"left_on_each_nm2": {"Ti(N(CH3)2)Cp(NH)*": 0.24, "(Cp)*": 0.11, "Ti(N(CH3)2)CpN*": 0.11, "TiCp(NH)*": 0.091}, "most_limiting_step": "TiCpN* → TiN* + (Cp)*, in the dose and purge of (CH3)3CNH2. Its barrier on the bare face is 1.58 eV. Made ten times faster both ways, it raises the growth a few cycles later from 0.11 to 0.21, the most of 28 tried that pile up no residue. Over the last 20 of 200 more cycles the mean growth is 0.21 with that haste, and 0.11 without."}}, "r²SCAN+rVV10": {"outcomes": {"50 to 150 °C": "no growth of TiN", "175 to 325 °C": "no growth of TiN, with solid C favoured", "350 to 425 °C": "self-limited growth, with solid C favoured", "450 to 525 °C": "self-limited growth", "550 °C": "self-limited growth, off the film's composition", "575 to 650 °C": "unlimited growth, off the film's composition, with solid TiC favoured"}, "°C": [100, 150, 200, 250, 300, 350, 400], "Ti in a cycle": [0, 0, 0, 0, 0.0057, 1.6], "N in a cycle": [0, 0, 0, 0, 0.0057, 1.6], "Ti from the precursor alone, with no sink for its carbon": [0, 0, 0, 0, 0, 0, 0], "Ti from the precursor alone, if its residues can form solids, and its carbon graphite, with no barrier": [0, 0, 0, 0, 0, 0, 0], "C left in broken ligands by its first dose": [0.24, 0.22, 0.21, 0.2, 0.17, 0.71, 3.8], "at_325_°C_where_the_cycles_give_no_growth": {"left_on_each_nm2": {"Ti(N(CH3)2)(Cp)*": 1.1, "(Cp)*": 0.46, "Ti(N(CH3)2)CpN*": 0.21, "TiCp(NH)*": 0.17}, "most_limiting_step": "TiCpN* → TiN* + (Cp)*, in the dose and purge of (CH3)3CNH2. Its barrier on the bare face is 1.73 eV. Made ten times faster both ways, it raises the growth a few cycles later from 0.03 to 0.089, the most of 26 tried that pile up no residue. Over the last 20 of 200 more cycles the mean growth is 0.14 with that haste, and 0.032 without."}}, "optB88-vdW": {"outcomes": {"50 to 175 °C": "no growth of TiN", "200 to 300 °C": "no growth of TiN, with solid C favoured", "325 to 375 °C": "self-limited growth, with solid C favoured", "400 to 550 °C": "unlimited growth, off the film's composition, with solid TiC favoured", "575 to 650 °C": "unlimited growth, off the film's composition"}, "°C": [100, 150, 200, 250, 300, 350, 400], "Ti in a cycle": [0, 0, 0, 0, 0.0051, 1.1, 1.4], "N in a cycle": [0, 0, 0, 0, 0, 1.0, 0.6], "Ti from the precursor alone, with no sink for its carbon": [0, 0, 0, 0, 0, 0.075, 0.73], "Ti from the precursor alone, if its residues can form solids, and its carbon graphite, with no barrier": [0, 0, 0, 0, 0, 0.075, 0.73], "C left in broken ligands by its first dose": [0, 0, 0.0063, 0.014, 0.17, 0.073, 0.18], "at_300_°C_where_the_cycles_give_no_growth": {"left_on_each_nm2": {"Ti(N(CH3)2)(Cp)*": 2.0, "Ti*": 0.27, "(Cp)*": 0.14}, "most_limiting_step": "(CH3)3CNH2* → CH3C(CH3)CH3* + NH2*, in the dose and purge of (CH3)3CNH2. Its barrier on the bare face is 1.68 eV. Made ten times faster both ways, it raises the growth a few cycles later from 0.0052 to 0.037, the most of 30 tried that pile up no residue. Over the last 20 of 200 more cycles the mean growth is 0.078 with that haste, and 0.008 without."}}, "RPBE": {"outcomes": {"50 to 650 °C": "no growth of TiN"}, "°C": [100, 150, 200, 250, 300, 350, 400], "Ti in a cycle": [0, 0, 0, 0, 0, 0, 0], "N in a cycle": [0, 0, 0, 0, 0, 0, 0], "Ti from the precursor alone, with no sink for its carbon": [0, 0, 0, 0, 0, 0, 0], "Ti from the precursor alone, if its residues can form solids, and its carbon graphite, with no barrier": [0, 0, 0, 0, 0, 0, 0], "C left in broken ligands by its first dose": [0, 0, 0, 0, 0, 0, 0], "at_400_°C_where_the_cycles_give_no_growth": {"left_on_each_nm2": {}}}, "rev-vdW-DF2, if every adsorbate crowds every other": {"50 to 200 °C": "no growth of TiN", "225 to 325 °C": "no growth of TiN, with solid C favoured", "350 °C": "self-limited growth, with solid C favoured", "375 °C": "self-limited growth", "400 °C": "unlimited growth, with solid TiC favoured", "425 °C": "unlimited growth, off the film's composition, with solid TiC favoured", "450 °C": "unlimited growth, off the film's composition", "475 to 650 °C": "no growth of TiN"}}, "one_simulated_cycle": {"about": "Cycle 100 of rev-vdW-DF2's simulation at 375 °C, on each nm². Only the largest amounts are given.", "doses": [{"dose": "Ti(N(CH3)2)3Cp", "gases_given_off_less_taken_up": {"CH3NCH2(g)": 0.71, "H2(g)": 0.34, "Ti(N(CH3)2)3Cp(g)": -0.33, "CpH(g)": 0.047}, "left_after_its_purge": {"Ti(N(CH3)2)(Cp)*": 0.29, "Ti*": 0.074}, "change_in_solids": {}}, {"dose": "(CH3)3CNH2", "gases_given_off_less_taken_up": {"(CH3)3CNH2(g)": -20, "CH3C(CH3)NH(g)": 19, "CH4(g)": 16, "CH3(g)": 2.8, "H2(g)": 1.9, "CH3C(CH2)CH3(g)": 1.1, "NH3(g)": 0.77}, "left_after_its_purge": {"Ti*": 0.061, "(Cp)*": 0.051}, "change_in_solids": {"TiN(s)": 0.3}}]}, "simulated_window_up_to_400_°C": {"rev-vdW-DF2": "375 °C", "r²SCAN+rVV10": "none", "optB88-vdW": "none", "RPBE": "none", "agreement": "The functionals disagree on whether there is one.", "rev-vdW-DF2, if every adsorbate crowds every other": "375 °C", "rev-vdW-DF2, if the steps whose tops weren't found have no barrier": "375 °C", "what the precursor's own deposition leaves of each window if its carbon can also become graphite with no barrier": {"rev-vdW-DF2": "375 °C"}, "caveat": "Within rev-vdW-DF2's window, a long dose of the precursor by itself favours solid TiC. It might go on decomposing on that solid, which the model can't show, so a real window may end far lower.", "solids_within_a_cycle": "At 375 °C rev-vdW-DF2 favours solid C after Ti(N(CH3)2)3Cp, by 0.66 eV an atom. The model keeps such atoms on top, for another dose to remove, so a real film may be less pure, or that solid.", "self-limited growth, without the window's other conditions": {"rev-vdW-DF2": "350 to 375 °C", "r²SCAN+rVV10": "350 to 400 °C", "optB88-vdW": "325 to 375 °C", "RPBE": "none"}}}